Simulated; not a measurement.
{"material": "amorphous SiO₂/largely crystalline HfO₂ with an oxide layer of 75% Ce and 25% Ac", "family": "dipole layers between amorphous silica and largely crystalline hafnia", "design": {"dopant": "Ac", "codopant": "Ce", "share": 75}, "added_cations_1e14_per_cm2": {"Ac": 1.81, "Ce": 5.44}, "method": "Learned potentials made this structure. NEP89 quenched the two films, and PET-MAD relaxed them, and then, with every mass set to 25 u, melted the middle of the stack at 5000 K, held it at 3200 K for 4.5 ps, cooled it to 1400 K in 9 ps and then to 100 K, and relaxed it. r²SCAN at 500 eV (PAW, Γ point, dipole correction) then relaxed it for up to 12 steps, towards 0.12 eV/Å. Atoms tagged 0 stayed where the potentials put them, and those tagged 2 moved as one body. The undoped stacks' and crystalline oxides' values were calculated beforehand in the DFT code, with the same PAW files. A threshold shift is the vacuum step of a blank, which is the same stack with a layer of HfO₂, less this stack's.", "check_against_measurements": "This method missed its check: for six elements, differences between mean shifts were 0.32 V off, where 0.25 was allowed and predicting no change gives 0.44. That supports a large change's direction, and not its size. The other quantities are unchecked. No measured shift was compared for Ac. No measured shift was compared for Ce.", "limits": "There is no silicon channel, gate metal or fixed charge, and the layer was put at the interface by hand. The potentials have no explicit long-range electrostatics. PET-MAD's energies favour large dipoles more than r²SCAN's do, so it probably exaggerates differences between layers. The slab's free faces can set its gap. The melt's height is fixed by an assumed volume for each oxide, which the added thickness mostly repeats.", "note": "This is one small glass. Its step scatters from glass to glass by 0.6 to 1.2 V, depending on the layer, so only the mean of many is a prediction. A state's shares are as the DFT code divides it among the atoms, and another division would give other shares.", "zero_of_the_shifts": "The blank only adds HfO₂ to HfO₂, which should shift nothing, yet its vacuum step lies 0.26 ± 0.05 V from that of the stack with no layer, for an unknown cause. So the zero of these shifts is unsure by about that much, and those from the blank were mostly more negative than the measured ones.", "threshold_shift_of_all_cells_V": {"mean": -0.595, "standard_error": 0.069, "cells": 121, "mean_from_the_stack_with_no_layer": -0.328}, "r2SCAN": {"vacuum_step_hafnia_less_silica_eV": -1.147, "slab_gap_eV": 1.116, "highest_filled_state_shares": {"O": 0.93, "Si": 0.01, "Hf": 0.03, "Ce": 0.02, "Ac": 0.0}, "lowest_empty_state_shares": {"O": 0.04, "Si": 0.0, "Hf": 0.0, "Ce": 0.96, "Ac": 0.0}, "threshold_shift_V": -0.271, "largest_force_left_eV_per_angstrom": 0.108, "dopants": {"Ac": {"effective_coordination_number": 5.9, "oxygen_bond_angstrom": 2.551, "share_of_its_oxygens_on_Si": 0.45, "share_of_its_oxygens_on_Hf": 0.45}, "Ce": {"effective_coordination_number": 4.82, "oxygen_bond_angstrom": 2.214, "share_of_its_oxygens_on_Si": 0.42, "share_of_its_oxygens_on_Hf": 0.46}}, "Si_O_Si_bridges": 41, "oxygens_on_one_Si": 14, "O_O_bonds": 0}, "structure_from_the_learned_potentials": {"cell_angstrom": [10.5, 10.5, 30.0], "elements": "O O O O O O Si O O O O O Si Si O O Si O O Si O O Si Si O O O Si O Si Si O O O O O Si O O O Si O O Si Si Si O Si Si Si Si Si O O Si Si O O O O O Si O O Si O O O O O O O Hf O Hf Hf O Hf Hf Hf O Hf O O O O O O O Hf Hf O Hf Hf O O O O Hf O O O Hf O O O O Hf O O O O O Hf O O O Hf Hf Hf O Hf O O O Hf Hf O O O O O O O O O O Hf Hf O O O Hf O Ce Ce O O O O O Ce O O O O O O Ce Ce Ac O O Ce O Ac O", "tags": "11011101000011110100001111110101011001101010001011111001111110011000000121112121222212212121211121221121211211122111211112222122112212222121112211111111111111111111111", "positions_angstrom": [[9.354, 5.306, 12.497], [3.508, 9.244, 13.328], [5.738, 10.232, 6.45], [2.685, 4.011, 16.046], [2.63, 6.293, 14.737], [5.209, 2.214, 9.873], [6.43, 6.566, 7.678], [1.712, 6.577, 12.232], [1.25, 0.537, 7.563], [0.655, 1.933, 5.443], [3.642, 8.702, 6.888], [6.142, 5.999, 9.2], [5.25, 4.576, 12.134], [4.998, 6.624, 10.208], [10.038, 1.311, 9.242], [7.095, 1.458, 11.573], [0.728, 7.141, 8.079], [2.174, 1.996, 9.645], [9.621, 7.134, 5.533], [8.644, 1.46, 8.418], [10.139, 5.967, 7.837], [3.02, 0.403, 5.77], [2.878, 5.64, 16.251], [9.306, 1.323, 14.177], [8.25, 9.541, 11.241], [7.739, 2.536, 9.27], [10.45, 8.405, 11.919], [1.371, 6.072, 13.75], [0.461, 9.756, 5.338], [6.857, 10.341, 11.377], [0.999, 1.764, 8.6], [5.494, 7.614, 11.374], [2.16, 6.698, 7.427], [0.895, 7.226, 9.698], [8.168, 5.484, 14.781], [4.944, 6.432, 6.964], [1.363, 0.512, 5.947], [8.335, 7.79, 13.285], [7.857, 1.358, 14.858], [7.773, 0.113, 8.191], [4.716, 0.662, 9.747], [8.379, 9.39, 6.021], [10.442, 1.45, 15.312], [7.14, 9.61, 7.078], [4.124, 10.233, 6.828], [3.674, 7.267, 7.599], [4.339, 5.308, 10.952], [10.28, 2.947, 6.428], [1.214, 7.74, 11.181], [9.124, 9.052, 12.509], [2.888, 10.01, 12.068], [9.02, 6.328, 13.76], [0.624, 3.564, 11.364], [0.056, 8.493, 7.484], [9.87, 8.713, 6.031], [6.689, 2.621, 10.488], [9.493, 2.65, 13.22], [2.274, 8.94, 11.024], [8.396, 5.021, 17.284], [9.49, 10.332, 13.452], [1.912, 0.696, 12.652], [9.252, 5.818, 6.48], [8.962, 2.128, 6.966], [5.959, 10.161, 10.038], [10.262, 3.958, 12.647], [9.746, 4.379, 5.837], [3.961, 7.389, 9.194], [6.796, 8.162, 7.742], [7.65, 5.815, 6.886], [4.055, 0.388, 8.321], [0.745, 3.134, 7.743], [3.823, 0.478, 11.105], [5.166, 6.734, 23.132], [8.483, 4.295, 20.363], [5.193, 0.488, 19.372], [8.769, 5.822, 19.063], [5.165, 2.85, 24.606], [6.87, 8.242, 20.484], [3.415, 4.146, 24.236], [1.746, 0.608, 19.122], [1.666, 2.851, 24.608], [6.916, 9.397, 24.233], [10.416, 0.368, 22.847], [6.915, 2.897, 22.651], [8.638, 9.503, 20.596], [5.168, 8.102, 24.603], [5.165, 0.043, 24.658], [3.579, 1.895, 19.156], [3.413, 2.896, 22.651], [1.651, 5.857, 19.293], [3.415, 9.397, 24.233], [1.68, 9.593, 20.702], [6.913, 4.146, 24.236], [10.398, 3.184, 20.509], [3.48, 9.852, 18.945], [1.62, 4.36, 20.834], [3.415, 0.369, 22.844], [3.254, 4.505, 18.94], [8.663, 6.733, 23.134], [10.419, 8.147, 22.647], [3.812, 1.472, 14.96], [8.713, 1.819, 20.994], [10.416, 9.394, 24.234], [1.622, 1.808, 20.875], [3.416, 5.619, 22.846], [0.061, 9.872, 18.811], [5.2, 1.756, 21.057], [1.665, 6.733, 23.131], [10.386, 7.1, 19.038], [1.963, 1.39, 17.207], [5.59, 5.619, 13.302], [8.666, 8.102, 24.604], [8.665, 0.043, 24.662], [6.872, 3.076, 20.586], [4.376, 3.277, 12.602], [5.204, 4.295, 20.645], [10.416, 2.894, 22.654], [6.658, 5.141, 16.162], [10.454, 8.474, 20.513], [3.357, 3.253, 20.606], [6.888, 1.765, 19.084], [5.166, 1.483, 23.133], [3.416, 8.146, 22.649], [1.665, 5.292, 24.659], [5.165, 5.293, 24.66], [4.99, 5.7, 19.14], [1.665, 1.483, 23.135], [8.667, 2.852, 24.608], [5.186, 6.97, 20.956], [4.355, 5.964, 16.855], [8.662, 5.292, 24.662], [6.914, 5.619, 22.846], [1.649, 7.071, 20.986], [6.919, 8.147, 22.648], [1.665, 8.101, 24.602], [6.918, 0.371, 22.845], [1.666, 0.042, 24.661], [3.412, 8.479, 20.558], [10.414, 4.147, 24.237], [6.172, 7.115, 15.588], [6.841, 6.794, 18.927], [8.607, 7.004, 20.952], [8.667, 1.484, 23.136], [10.413, 5.619, 22.848], [5.029, 8.611, 16.963], [2.549, 2.64, 11.614], [0.018, 6.798, 14.31], [0.039, 4.559, 18.92], [6.204, 9.955, 12.787], [5.619, 9.607, 15.193], [6.577, 3.988, 11.327], [5.78, 1.196, 14.446], [5.131, 0.82, 17.267], [5.197, 9.512, 20.827], [0.954, 4.45, 13.752], [10.409, 1.982, 18.859], [3.212, 8.72, 16.33], [6.704, 9.561, 18.782], [8.668, 0.451, 19.029], [5.566, 7.862, 13.566], [2.011, 10.435, 15.215], [5.833, 3.392, 15.524], [1.598, 5.936, 17.192], [4.229, 2.716, 17.008], [3.419, 7.115, 19.065], [0.326, 3.476, 16.682], [5.938, 4.313, 18.028]]}, "structure_after_r2SCAN": {"cell_angstrom": [10.5, 10.5, 30.0], "elements": "O O O O O O Si O O O O O Si Si O O Si O O Si O O Si Si O O O Si O Si Si O O O O O Si O O O Si O O Si Si Si O Si Si Si Si Si O O Si Si O O O O O Si O O Si O O O O O O O Hf O Hf Hf O Hf Hf Hf O Hf O O O O O O O Hf Hf O Hf Hf O O O O Hf O O O Hf O O O O Hf O O O O O Hf O O O Hf Hf Hf O Hf O O O Hf Hf O O O O O O O O O O Hf Hf O O O Hf O Ce Ce O O O O O Ce O O O O O O Ce Ce Ac O O Ce O Ac O", "tags": "11011101000011110100001111110101011001101010001011111001111110011000000121112121222212212121211121221121211211122111211112222122112212222121112211111111111111111111111", "positions_angstrom": [[9.227, 5.174, 12.387], [3.517, 9.199, 13.304], [5.738, 10.232, 6.45], [2.509, 3.928, 15.998], [2.493, 6.164, 14.659], [5.211, 2.165, 9.874], [6.43, 6.566, 7.678], [1.637, 6.462, 12.18], [1.25, 0.537, 7.563], [0.655, 1.933, 5.443], [3.642, 8.702, 6.888], [6.142, 5.999, 9.2], [5.174, 4.526, 12.11], [4.993, 6.611, 10.196], [10.042, 1.301, 9.235], [7.095, 1.363, 11.527], [0.728, 7.141, 8.079], [2.174, 1.976, 9.652], [9.621, 7.134, 5.533], [8.644, 1.46, 8.418], [10.139, 5.967, 7.837], [3.02, 0.403, 5.77], [2.723, 5.558, 16.187], [9.202, 1.212, 14.081], [8.182, 9.408, 11.163], [7.746, 2.537, 9.279], [10.393, 8.308, 11.908], [1.25, 5.918, 13.666], [0.461, 9.756, 5.338], [6.821, 10.252, 11.343], [0.999, 1.764, 8.6], [5.495, 7.577, 11.374], [2.16, 6.698, 7.427], [0.87, 7.185, 9.687], [7.999, 5.341, 14.662], [4.944, 6.432, 6.964], [1.363, 0.512, 5.947], [8.239, 7.653, 13.202], [7.767, 1.299, 14.79], [7.773, 0.113, 8.191], [4.684, 0.634, 9.758], [8.379, 9.39, 6.021], [10.36, 1.375, 15.182], [7.14, 9.61, 7.078], [4.124, 10.233, 6.828], [3.674, 7.267, 7.599], [4.325, 5.291, 10.914], [10.28, 2.947, 6.428], [1.164, 7.666, 11.173], [9.031, 8.923, 12.448], [2.86, 9.935, 12.05], [8.884, 6.176, 13.66], [0.502, 3.438, 11.244], [0.056, 8.493, 7.484], [9.87, 8.713, 6.031], [6.682, 2.564, 10.491], [9.376, 2.51, 13.076], [2.243, 8.852, 11.037], [8.224, 5.026, 17.214], [9.355, 10.202, 13.403], [1.828, 0.576, 12.626], [9.252, 5.818, 6.48], [8.962, 2.128, 6.966], [5.893, 10.092, 10.025], [10.129, 3.828, 12.525], [9.746, 4.379, 5.837], [3.961, 7.389, 9.194], [6.796, 8.162, 7.742], [7.65, 5.815, 6.886], [4.055, 0.388, 8.321], [0.745, 3.134, 7.743], [3.772, 0.442, 11.111], [4.962, 6.752, 23.064], [8.28, 4.288, 20.288], [4.989, 0.472, 19.329], [8.583, 5.823, 18.995], [4.961, 2.868, 24.537], [6.677, 8.231, 20.425], [3.211, 4.164, 24.167], [1.556, 0.596, 19.09], [1.462, 2.868, 24.539], [6.713, 9.415, 24.164], [10.212, 0.385, 22.778], [6.711, 2.914, 22.582], [8.436, 9.492, 20.564], [4.964, 8.12, 24.535], [4.961, 0.06, 24.589], [3.397, 1.883, 19.098], [3.21, 2.913, 22.582], [1.464, 5.854, 19.207], [3.212, 9.414, 24.164], [1.488, 9.59, 20.655], [6.709, 4.164, 24.167], [10.193, 3.2, 20.446], [3.277, 9.834, 18.893], [1.417, 4.364, 20.763], [3.212, 0.386, 22.775], [3.068, 4.493, 18.882], [8.46, 6.75, 23.065], [10.215, 8.164, 22.578], [3.701, 1.448, 14.91], [8.504, 1.812, 20.917], [10.212, 9.412, 24.166], [1.424, 1.816, 20.813], [3.213, 5.636, 22.778], [-0.148, 9.868, 18.794], [5.012, 1.751, 20.992], [1.461, 6.75, 23.062], [10.195, 7.105, 18.957], [1.771, 1.337, 17.177], [5.472, 5.546, 13.311], [8.462, 8.119, 24.536], [8.461, 0.061, 24.594], [6.66, 3.081, 20.508], [4.246, 3.246, 12.542], [5.003, 4.292, 20.589], [10.213, 2.912, 22.585], [6.516, 5.078, 16.089], [10.263, 8.472, 20.443], [3.15, 3.252, 20.539], [6.678, 1.756, 19.014], [4.963, 1.501, 23.064], [3.213, 8.163, 22.58], [1.461, 5.31, 24.59], [4.961, 5.31, 24.591], [4.808, 5.672, 19.081], [1.462, 1.5, 23.066], [8.463, 2.869, 24.54], [4.986, 6.963, 20.891], [4.211, 5.85, 16.773], [8.458, 5.31, 24.593], [6.71, 5.636, 22.777], [1.461, 7.073, 20.901], [6.715, 8.165, 22.579], [1.461, 8.118, 24.534], [6.714, 0.388, 22.777], [1.463, 0.059, 24.592], [3.217, 8.456, 20.485], [10.211, 4.164, 24.169], [6.09, 7.06, 15.6], [6.632, 6.805, 18.847], [8.412, 6.993, 20.873], [8.464, 1.501, 23.068], [10.209, 5.636, 22.779], [4.938, 8.564, 16.958], [2.408, 2.543, 11.664], [-0.118, 6.601, 14.237], [-0.163, 4.569, 18.862], [6.192, 9.886, 12.766], [5.602, 9.547, 15.183], [6.522, 3.904, 11.374], [5.673, 1.102, 14.416], [4.942, 0.748, 17.216], [5.002, 9.5, 20.768], [0.853, 4.293, 13.609], [10.207, 1.98, 18.808], [3.146, 8.582, 16.238], [6.521, 9.546, 18.743], [8.462, 0.454, 19.014], [5.496, 7.818, 13.563], [1.906, 10.38, 15.203], [5.716, 3.285, 15.51], [1.448, 5.901, 17.118], [4.081, 2.683, 16.956], [3.256, 7.103, 18.976], [0.151, 3.396, 16.659], [5.799, 4.272, 18.001]]}, "run_times": ["melt and quench of 2 cells with the learned potential PET-MAD, 64 runs (167 atoms): 2,176 to 5,663 s each on 4 vCPUs (AMD EPYC, Intel Xeon).", "r²SCAN relaxation, 126 runs (167 atoms): 623 to 8,731 s each on 16 vCPUs (AMD EPYC, Intel Xeon).", "HSE06 single point, 4 runs (167 atoms): 1,169 to 1,828 s each on 16 vCPUs (AMD EPYC, Intel Xeon).", "r²SCAN relaxation, with no result as it passed its time limit: 21,604 s on 16 vCPUs (Intel Xeon)."]}